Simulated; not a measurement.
{"formula": "Sc6Ge2SbSe3", "space_group": "C2/m", "property": "orbital make-up of the electronic states", "method": {"name": "r²SCAN, with Löwdin's projections of the states", "program": "our DFT code", "known_error": "In our tests on 61 crystals, our DFT code and VASP agreed within 0.05 eV on a centre and 1 point on a share nine times in ten, but another choice of orbitals often changes a share by 10 to 60% of itself, and typically moves a centre by 0.1 eV, or by 0.3 for an early metal's d and 0.7 for a metal's p."}, "notes": ["Our DFT code projects the states on free atoms' orbitals, made orthogonal by Löwdin's method, and our own script averages over energy, so counts and shares are approximate.", "A shell's centre is the mean energy of the middle 80% of its filled states, over all its element's atoms, and its marks are the means around their 10% and 90% points. Its count includes its share of the bonds, so a formally empty shell has one too.", "Energies are from the Fermi level, and states are counted down to −17 eV. A shell may have gaps between its marks, so its centre is a mean and needn't be a level. Weight in a distant band can pull a mark far out, and the centre too.", "Densities of states are of both spins, and are converged to about 5%, except beside narrow peaks and in dips. Those at the Fermi level are averaged over about 0.1 eV, so beside a steep edge they take in its tail.", "The rest of the states lies in shells that aren't named, such as most elements' outer s, or in no orbital, as between the atoms. Most metals' empty p shells aren't projected on, so their neighbours' counts and shares take in part of that weight.", "The d shell of Sc is wide enough to take in part of the neighbours' states, so its weight in the filled states and at the Fermi level can be too high.", "These states are calculated without spin–orbit coupling, which would split Sb 5p and Se 4p."], "values": {"filled_shells": {"Sc 3d": {"electrons_per_atom": 1.8, "centre_eV": -2.72, "lower_mark_eV": -7.2, "upper_mark_eV": -0.7}, "Ge 4s": {"electrons_per_atom": 1.5, "centre_eV": -8.5, "lower_mark_eV": -9.1, "upper_mark_eV": -7.0}, "Ge 4p": {"electrons_per_atom": 3.4, "centre_eV": -2.02, "lower_mark_eV": -4.1, "upper_mark_eV": -1.0}, "Sb 5s": {"electrons_per_atom": 1.6, "centre_eV": -9.95, "lower_mark_eV": -10.4, "upper_mark_eV": -8.2}, "Sb 5p": {"electrons_per_atom": 4.0, "centre_eV": -2.91, "lower_mark_eV": -5.0, "upper_mark_eV": -1.5}, "Se 4p": {"electrons_per_atom": 4.8, "centre_eV": -4.58, "lower_mark_eV": -5.7, "upper_mark_eV": -3.1}}, "states_at_the_fermi_level_per_eV_per_atom": 0.21, "mean_states_per_eV_per_atom_in_ranges_from_the_fermi_level": {"−1.5 to 0 eV": 0.31, "−0.3 to 0 eV": 0.18, "0 to 0.3 eV": 0.3, "0 to 1.5 eV": 0.67}, "shares_at_the_fermi_level_percent": {"Sc 3d": 81, "Ge 4p": 6, "Se 4p": 4, "Sb 5p": 3, "the rest": 5}, "states_at_the_fermi_level_per_eV_per_atom_of_its_element": {"Sc 3d": 0.34, "Ge 4s": 0.001, "Ge 4p": 0.071, "Sb 5s": 0.001, "Sb 5p": 0.076, "Se 4p": 0.038}}, "structure": {"cell": {"a": 17.185, "b": 3.926, "c": 7.911, "beta": 103.54}, "sites": [["Sc", "4i", 0.1711, 0, 0.5761], ["Sc", "4i", 0.1712, 0, 0.1008], ["Sc", "4i", 0.4938, 0, 0.7381], ["Ge", "4i", 0.3328, 0, 0.6649], ["Sb", "2a", 0, 0, 0], ["Se", "2c", 0, 0, 0.5], ["Se", "4i", 0.3352, 0, 0.1664]], "relaxed_in": "r²SCAN", "starting_structure": "a calculated one from the Alexandria database"}, "ground_state": {"method": "r²SCAN", "program": "our DFT code", "energy_above_hull_meV_per_atom": 18, "magnetic_order": "none"}, "notes_on_the_results": {"notes": ["Within 1.5 eV of the Fermi level the density of states, per eV and atom and averaged over about 0.1 eV, is highest (1.41) at the upper end of that range. Within 1.5 eV of the Fermi level it is lowest (0.14) at −0.40 eV."]}, "run_times": {"this_property": ["Our DFT code, r²SCAN single point with density of states (12 atoms, 405 k-points, 2,601-point k-mesh for the density of states): 1.7 min on 16 vCPUs (AMD EPYC)."]}}